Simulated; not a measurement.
{"formula": "PdSeO3", "space_group": "P2_1/m", "property": "core-level binding energy in X-ray photoemission", "of": {"line": "Se 3d5/2"}, "method": {"name": "HSE06 without the valence electrons' spin–orbit coupling, with a core electron taken out of one atom in a supercell of 40 atoms, and the valence electrons relaxed (ΔSCF)", "program": "dft", "known_error": "In our tests without moments, this calculation in HSE06 put 15 measured lines of elements past Ti too low by 0.4 to 2.8 eV, so only differences between one element's crystals should be set against measurements."}, "notes": ["The hole leaves the supercell charged. The DFT code adds 0.52 eV for its periodic images, with the electrons' permittivity of 3.9 to 5.6 that it gives in r²SCAN.", "Counted from the valence band's top, an energy tells as much of that top as of the atom's charge, and a spectrum that is counted from the Fermi level would lie higher.", "The energies are the calculation's own, with no measured line to set their scale. In the supercell, the DFT code's search for a lower state of the electrons was off. Satellites, vibrations and surfaces are left out.", "The remaining notes are on the crystal's structure and ground state.", "In our tests on compounds of Rh, Ir, Pd, Pt or Au with oxygen or a halogen, the gap in r²SCAN+rVV10 was typically 30 to 50% narrower than HSE06's, which may itself be too wide."], "structure": {"cell": {"a": 3.87, "b": 6.385, "c": 6.112, "beta": 96.4}, "sites": [["Pd", "2a", 0, 0, 0], ["Se", "2e", 0.4376, 0.25, 0.6696], ["O", "2e", 0.2926, 0.25, 0.9411], ["O", "4f", 0.2966, 0.5395, 0.2901]], "relaxed_in": "r²SCAN+rVV10", "starting_structure": "a measured one from the Crystallography Open Database"}, "values": {"binding_energy_from_the_valence_band_top_eV": 56.26, "counted_from": "the valence band's top"}, "ground_state": {"method": "r²SCAN+rVV10", "program": "dft", "energy_above_hull_meV_per_atom": 5, "magnetic_order": "none"}, "notes_on_the_results": {"notes": ["The same calculation in plain r²SCAN gives 57.88 eV. Part of that difference is the core's own, and alike in all of the element's crystals."]}, "run_times": {"this_property": ["HSE06 single point (10 atoms, 48 k-points): 10 s on 16 vCPUs (AMD EPYC).", "r²SCAN DFPT permittivity and Born charges with their ground state (10 atoms, 144 k-points, further k-points of its own for the field's response): 20 s on 16 vCPUs (AMD EPYC).", "pydefect, image-charge correction: 1 s on 4 vCPUs (AMD EPYC).", "HSE06 ΔSCF core-level binding energy from a ground state and a spin-polarised core-hole run (40 atoms, 12 k-points): 18 min on 16 vCPUs (AMD EPYC).", "r²SCAN+rVV10 single point (10 atoms, 48 k-points): 10 s on 4 vCPUs (AMD EPYC).", "r²SCAN single point (10 atoms, 48 k-points): 8 s on 4 vCPUs (AMD EPYC).", "r²SCAN ΔSCF core-level binding energy from a ground state and a spin-polarised core-hole run (40 atoms, 12 k-points): 47 s on 16 vCPUs (AMD EPYC).", "Together these used 5.3 vCPU-hours."]}}